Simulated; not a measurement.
{"formula": "ZrNF", "space_group": "P2_1/c", "property": "Bader charges", "method": {"name": "r²SCAN, with Bader's analysis of the density", "program": "our DFT code", "known_error": "In our tests on over 100 crystals, our DFT code's and VASP's mean charges of an element differed by 0.01 e in the median, and by about 0.3 e at most, in perchlorates, where our DFT code's match a calculation with all the electrons."}, "notes": ["A Bader charge is not an oxidation state: in a salt it's usually smaller, and in an alloy it also counts how the atoms share the space.", "Our own script averages the atoms' charges, and gives any maximum of the density on a bond between two like atoms of a non-metal or metalloid to those atoms.", "The remaining notes are on the crystal's structure and ground state.", "The gap in r²SCAN is typically 20 to 30% too narrow, by our tests."], "structure": {"cell": {"a": 5.376, "b": 5.323, "c": 5.395, "beta": 99.98}, "sites": [["Zr", "4e", 0.1796, 0.0214, 0.2848], ["N", "4e", 0.0374, 0.7473, 0.5092], ["F", "4e", 0.4508, 0.1708, 0.6591]], "relaxed_in": "r²SCAN", "starting_structure": "a calculated one from the Materials Project"}, "values": {"mean_charges_e": {"Zr": 2.5, "N": -1.68, "F": -0.82}, "mean_basin_volumes_Å3": {"Zr": 10.8, "N": 13.8, "F": 13.4}}, "ground_state": {"method": "r²SCAN", "program": "our DFT code", "energy_above_hull_meV_per_atom": 0, "magnetic_order": "none"}, "run_times": {"this_property": ["Our DFT code, r²SCAN single point with Bader charges (12 atoms, 240 k-points): 19 s on 4 vCPUs (AMD EPYC)."]}}